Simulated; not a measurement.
{"formula": "Ca2Pt6Si3", "space_group": "P-62m", "property": "optical response and colour of a metal", "method": {"name": "r²SCAN", "program": "dft", "known_error": "In our tests on 21 metals, its reflectance near 633 nm missed the measured one by 4 percentage points in the median, but by 19 to 28 in copper, TiN and AuAl₂, and in an earlier test by 38 in VN."}, "notes": ["The spectrum is that of independent particles, without local fields or spin–orbit coupling. The free electrons' damping isn't calculated, but taken as 0.1 eV. The transitions between bands are smeared by 0.1 eV, and their lifetimes, which would smooth peaks and dips, are left out.", "A reflectance is a flat surface's at normal incidence, and the colour is that of its mirror reflection in daylight. They and ε are means over polarisations. The film is free-standing and has that mean ε, and the sunlight is AM1.5G. The sphere is far smaller than the wavelength, and a value for a range is a mean over photon energy. The dip is the lowest clear local minimum from 390 to 750 nm, and its place is only rough.", "The lowest plasmon is taken as the first energy at which ε₁ rises through zero with an ε₂ under 2, or under 5 if that zero is sharp. The strongest peak of energy loss can lie far higher. Over 8 eV ε₁ often grazes zero, so the plasmon can be many eV wide, and another zero could have counted. Its energy hasn't been tested against measurement."], "structure": {"cell": {"a": 7.314, "c": 4.167}, "sites": [["Ca", "2c", "1/3", "2/3", 0], ["Pt", "3f", 0.2169, 0, 0], ["Pt", "3g", 0.6896, 0, 0.5], ["Si", "3g", 0.3708, 0, 0.5]], "relaxed_in": "r²SCAN", "starting_structure": "a calculated one from the Alexandria database"}, "values": {"unscreened_plasma_energy_of_free_electrons_eV": 3.4, "least_unscreened_plasma_energy_over_polarisations_eV": 2.9, "polarisation_of_plasmon_and_onset": "along c", "lowest_plasmon_eV": 13.09, "interband_onset_eV": null, "reflectance_percent": {"450 nm": 50, "550 nm": 49, "633 nm": 54, "650 nm": 55}, "permittivity_at_633_nm": {"ε1": -0.89, "ε2": 19}, "dip_in_reflectance": {"wavelength_nm": 520, "reflectance_percent": 48}, "interband_ε2": {"0.5 eV": 56, "0.75 eV": 42, "1 eV": 35, "1.25 eV": 21, "1.5 eV": 20, "2 eV": 18, "3 eV": 14, "5 eV": 4.6}, "plasmonic_quality_−ε1/ε2_at_633_nm": 0.05, "colour_CIELAB": {"L*": 76, "a*": 4, "b*": 0, "C*": 4}, "sunlight_absorbed_by_an_opaque_piece_percent": 44, "daylight_through_a_10_nm_film_percent": 27, "width_of_hyperbolic_range_eV": 0.0, "absorption_of_a_small_sphere_in_water_um2_per_um3": {"400 to 700 nm": 15, "700 to 1350 nm": 5.9}, "mean_interband_ε2_from_800_to_2500_nm": 33}, "ground_state": {"method": "r²SCAN", "program": "dft", "energy_above_hull_meV_per_atom": 71, "magnetic_order": "none"}, "notes_on_the_results": {"notes": ["The free electrons' plasma energy is 3.40 eV (2.9 across c and 4.2 along c). The plasmon is given for light polarised along c, where the crystal conducts best. That polarisation's ε₁ first rises through zero at 1.36 eV, but with an ε₂ of 17 that is too damped to count as a plasmon. The lowest zero that is sharp, or has little loss, is the plasmon at 13.09 eV.", "For light polarised along c, the ε₂ of the transitions between bands is already over 1 at 0.3 eV, the lowest energy that is looked at, so no onset is given. A clear window, in which it stays under 1 just above the plasmon, is looked for only where the plasmon lies under 5 eV.", "At 633 nm, depending on the polarisation, it reflects 53% across c and 55% along c, a contrast of 3 points by the unrounded values.", "Between 0.5 and 5 eV, a small sphere of it in water absorbs with its most prominent peak at 4.88 eV, where its cross-section for each volume is 82 μm² per μm³ and ε is −0.65 + 4.5i for the polarisation that absorbs most. The sphere's plasmon needs ε₁ near −3.5 and a small ε₂.", "From 7.10 eV to 7.39 eV, ε₁ is negative for one polarisation and positive for another, and that is the widest of several such stretches. But to count as hyperbolic it has to be larger in size than ε₂ in both, and no such range is 0.05 eV wide. Within that stretch it comes nearest at 7.28 eV, where ε is 0.63 + 4.7i across c and −0.35 + 4.4i along c."]}, "run_times": {"this_property": ["r²SCAN single point with independent-particle optics (11 atoms, 396 k-points, 169 bands, k·p interpolation between the k-points): 89 s on 4 vCPUs (AMD EPYC)."]}}